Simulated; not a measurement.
{"property": "adsorption energy", "adsorbate": "GeCl4", "adsorbate_name": "germanium tetrachloride", "adsorbate_formula": "Cl4Ge", "surface": "bare anatase TiO₂(101)", "series": ["Adsorption of the compounds MCl4 on bare anatase TiO₂(101), changing the central atom M", "Adsorption of GeCl4 on bare oxides, changing the oxide"], "definition": "The energy of the slab with one adsorbate, less those of the relaxed clean slab and the free adsorbate, so that a negative one means binding. It has no zero-point, thermal or spin–orbit term.", "method": "Plane-wave PAW DFT, with a dipole correction and Gaussian smearing of 0.01 eV, extrapolated to none. r²SCAN+rVV10 relaxed the slabs at a cutoff of 570 eV with the Γ point. rev-vdW-DF2, RPBE-D3, HSE06-D3 and ωB97M-V are self-consistent single points on those structures, at 510 eV (570 for ωB97M-V). D3 is the dftd3 library's, with zero damping for RPBE and Becke–Johnson damping for HSE06. The free adsorbate is in a box, at Γ. The DFT code's cutoffs are the middle of a smooth edge, and its single points have its search for lower electronic states. The slab's runs have no spin, and that with the adsorbate was tested for a magnetic state.", "slab": "The slab was cut from the bulk crystal, with 4 corrugated layers, of which the lowest is held. Its back is bare and relaxed. Its cell has 96 O and 48 Ti, and one adsorbate on one side, which is 0.86 per nm².", "search": "The learned potential PET-MAD with D3 and another learned potential proposed poses from 208 starts and 48 further moves. DFT took a few steps in 11 trials, and went on to relax 8. The search was for the whole molecule, and didn't look for its reactions, whose products may lie much lower. Starts were put in contact, so a barrier may lie between the gas and a structure here.", "known_errors": "Against 25 measured energies of small molecules on bare MgO, TiO₂ and ZnO, r²SCAN+rVV10 passed our check. It missed them by 0.12 eV on average (20% of their mean), always binding too strongly, and changes between like cases by 0.08 eV (23%). The other methods' errors in the energies were 9% in rev-vdW-DF2, 17% in RPBE-D3, 24% in HSE06-D3 and 19% in ωB97M-V. None of those adsorbates had Cl or Ge, so this case counts as unchecked. In 76 adsorptions of molecules on silicon and, less often, its oxide and nitride, mostly weak ones, the mean differences from our values corrected to CCSD(T) were 8% (0.05 eV) for r²SCAN+rVV10, 10% for rev-vdW-DF2, 12% for ωB97M-V, 15% for RPBE-D3 and 17% for HSE06-D3. In 70 random cases, two searches that were at least as thorough as this one differed by over 0.05 eV in five (by up to 1.2 eV, or about 50%), and in a sixth only one of them found a minimum with the molecule whole. So a lower structure is missed in a few per cent or more. In 25 cases, 1.3 to 2 times the area moved the energy by 0.02 eV on average (1%), and 0.19 at most. In 27 cases on nine crystalline faces, a slab half as thick again moved it by 0.01 eV on average (1%) and 0.08 at most, but on rutile TiO₂(110) the thickness moved it by up to 0.3 eV (12%).", "adsorption_energy_eV": {"r²SCAN+rVV10": -0.71, "rev-vdW-DF2": -0.56, "RPBE-D3": -0.56, "HSE06-D3": -0.86, "ωB97M-V": -0.76}, "agreement": "The 5 functionals agree on the sign. They span 0.30 eV, or 42% of r²SCAN+rVV10's value.", "lower_product_from_another_start": {"about": "So in r²SCAN+rVV10 the whole adsorbate is at best metastable. The barrier to this wasn't calculated and may be high, and other products may lie lower.", "binding": "It is split into Cl3Ge (bonded to the surface's O and Ti) and Cl (bonded to the surface's Ti). Within the adsorbate 1 Ge–Cl bond opened.", "energy_from_the_same_zero_eV": {"r²SCAN+rVV10": -1.26, "rev-vdW-DF2": -0.93, "RPBE-D3": -0.8, "HSE06-D3": -1.41, "ωB97M-V": -1.27}}, "log10_of_the_desorption_rate_per_s": {"about": "Only an estimate, which takes the binding energy for the barrier. Its prefactor of 1e16 per second is assumed, and could be off by two or three powers of ten. Each 0.1 eV of error in the energy is about another, and r²SCAN+rVV10 mostly binds too strongly, so the true rate is probably higher, and may lie outside the range. A reaction may come first.", "150 °C": {"r²SCAN+rVV10": 8, "range_over_the_functionals": [6, 9]}, "300 °C": {"r²SCAN+rVV10": 10, "range_over_the_functionals": [8, 11]}}, "in_r²SCAN+rVV10": {"geometry": {"about": "A bond here is a distance within 0.4 Å of the sum of two covalent radii, or 0.3 Å with H.", "binding": "2 of its Cl are each bonded to 1 Ti of the surface.", "bonds_to_the_surface": {"adsorbate Cl (which had bonds to 1 Ge) to surface Ti (which had bonds to 5 O)": {"ang": [2.97, 2.97], "bond_index_ICOBI": [0.11, 0.11]}}, "height_of_its_lowest_Cl_over_the_outermost_O_ang": 1.87, "its_most_changed_bonds_free_and_adsorbed_ang": {"Ge–Cl": [[2.115, 2.137], [2.115, 2.136], [2.115, 2.098], [2.114, 2.112]]}, "largest_move_in_the_slab_but_for_H_ang": {"O": 0.05}, "shortest_distance_to_its_periodic_images_ang": 7.65}, "parts_of_the_energy_eV": {"straining_the_slab": 0.03, "straining_the_adsorbate": 0.02, "joining_the_two_in_those_shapes": -0.76}, "rVV10's_term_within_the_whole_eV": -0.39, "bader_charges_e": {"net_on_the_adsorbate's_atoms": 0.04, "at_its_closest_bonds_before_and_after": {"adsorbate Cl (which had bonds to 1 Ge)": [-0.49, -0.49], "surface Ti (which had bonds to 5 O)": [2.29, 2.3]}}, "dipole_of_the_free_adsorbate_debye": 0.0, "shift_of_the_vacuum_level_on_adsorption_eV": -0.39, "vibrations": {"about": "Harmonic and unscaled. The slab is fixed but for atoms bonded to the adsorbate (unless 6.5 or more times as heavy as their partner), so some modes are partly the slab's. The zero-point change is with all of it fixed. The adsorbed list has only modes with over 12% of their kinetic energy on the adsorbate. Modes against the surface are rough, and those under 100 cm⁻¹ aren't listed.", "free_per_cm": [450, 448, 448, 387, 168, 168, 168, 123, 123], "adsorbed_per_cm": [463, 452, 442, 437, 418, 378, 185, 174, 164, 142, 131], "change_of_zero_point_energy_on_adsorption_eV": 0.02}, "other_relaxed_structures": [{"binding": "Its Cl is near enough to the surface's Ti for a long or partial bond.", "closest_bonds": ["adsorbate Cl (which had bonds to 1 Ge) to surface Ti (which had bonds to 5 O), 3.04 Å"], "energy_from_the_same_zero_eV": -0.64}, {"binding": "1 of its Cl is bonded to 1 Ti of the surface.", "closest_bonds": ["adsorbate Cl (which had bonds to 1 Ge) to surface Ti (which had bonds to 5 O), 2.89 Å"], "energy_from_the_same_zero_eV": -0.6}], "structure": {"about": "In Å, from the slab's nearest atom, with z along the outward normal.", "cell_ang": [[11.325, 0.0, 0.0], [0.0, 10.247, 0.0], [0.0, 0.0, 34.0]], "adsorbate": ["Ge 1.89 -0.45 3.64", "Cl 0.12 -1.21 2.71", "Cl 1.89 1.65 3.61", "Cl 3.66 -1.21 2.71", "Cl 1.88 -1.16 5.63"], "nearest_atoms_of_the_slab": ["Ti 0.00 0.00 0.00", "Ti 3.79 0.00 0.00", "O 1.89 -0.48 0.14", "O -1.89 -0.51 0.19", "O 5.68 -0.51 0.20", "O 0.01 1.62 0.85", "O 3.78 1.62 0.85", "O 0.00 -1.95 -0.59", "O 3.79 -1.95 -0.59", "O 1.89 -3.50 0.82", "O -1.87 -3.51 0.84", "O 5.66 -3.51 0.84"]}}, "orbital_levels_from_the_vacuum_eV": {"about": "A thin slab's edges differ from a thick crystal's, and may be those of either face. An empty level within 1.2 eV of the vacuum is left out.", "r²SCAN+rVV10": {"clean_slab_over_the_whole_zone": {"highest_filled": -7.73, "lowest_empty": -4.96}, "free_adsorbate": {"highest_filled": -8.57, "lowest_empty": -3.28}, "clean_slab_on_the_mesh": {"highest_filled": -7.85, "lowest_empty": -4.96}, "with_the_adsorbate_on_the_mesh": {"highest_filled": -7.46, "lowest_empty": -4.57, "shares_of_those_on_the_adsorbate": [0.0, 0.0]}}, "HSE06": {"clean_slab_over_the_whole_zone": {"highest_filled": -8.46, "lowest_empty": -4.55}, "free_adsorbate": {"highest_filled": -9.27, "lowest_empty": -2.94}, "clean_slab_on_the_mesh": {"highest_filled": -8.58, "lowest_empty": -4.55}, "with_the_adsorbate_on_the_mesh": {"highest_filled": -8.2, "lowest_empty": -4.17, "shares_of_those_on_the_adsorbate": [0.0, 0.0]}}}, "runs_below": "They are those on the slab with its adsorbate, and any that ran out of memory. The references' had like inputs, and are left out with their warnings. The first steps were stopped after six on purpose, which the DFT code can call a failure.", "run_times": ["relaxations with a learned potential, and not DFT (149 atoms): 17 s on one shared H100.", "search for poses with the learned potential PET-MAD-S 1.6.0 and D3 (149 atoms): 1,292 s on 16 vCPUs (Intel Xeon).", "r²SCAN+rVV10 first steps from several poses in the DFT code, 4 runs (149 atoms): 267 to 581 s each on 8 vCPUs (AMD EPYC, Intel Xeon).", "r²SCAN+rVV10 relaxation, 5 runs (149 atoms): 57 to 345 s each on 8 vCPUs (AMD EPYC, Intel Xeon).", "r²SCAN+rVV10 forces at displaced structures, for vibrations, in the DFT code (149 atoms): 3,138 s on 8 vCPUs (Intel Xeon).", "r²SCAN+rVV10 single point, 4 runs (149 atoms): 310 to 717 s each on 8 vCPUs (Intel Xeon).", "rev-vdW-DF2 and RPBE single points, 2 runs (149 atoms): 48 to 75 s each on 8 vCPUs (AMD EPYC, Intel Xeon).", "HSE06 single point, 2 runs (149 atoms): 696 to 923 s each on 8 vCPUs (AMD EPYC, Intel Xeon).", "run in the DFT code that needed more memory, 2 runs: 794 to 828 s each on 8 vCPUs (AMD EPYC).", "ωB97M-V single point, 2 runs (149 atoms): 941 to 980 s each on 16 vCPUs (AMD EPYC)."]}